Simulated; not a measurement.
{"formula": "ZnAl2GeN4", "space_group": "I-42m", "property": "point defect", "of": {"defect": "Mg on Al's site"}, "method": {"name": "r²SCAN supercell at one k-point, searched from several starting structures in PBEsol, corrected for its size, and set against HSE06's band edges", "program": "VASP 6.6.1, with our DFT code for the band edges and the permittivity, and pydefect 0.10.1 for the correction", "known_error": "Twenty-four acceptors' levels were 0.26 eV from measured ones on average, and mostly too deep, and localised holes were up to 0.8 eV too deep; formation energies were 0.5 eV off for Schottky and Frenkel pairs, nearly all in halides, and a like calculation of neutral oxygen vacancies was 0.8 eV off."}, "notes": ["Charges from +1 to −1 were calculated, in a supercell of 80 atoms whose images lie 9.8 Å apart. There, at one mean-value k-point, away from Γ, VASP relaxed ten defect structures with PBEsol, and then, with r²SCAN, the best at each charge that the defect held. A relaxation stops, often at its first step in the second functional, once it is predicted to gain under 4 meV more in the first or 8 meV in the second, and that gain is counted. One that runs out of steps may have up to 50 meV left. The size correction (after Kumagai and Oba) uses a static permittivity of 8.8 to 9.0 by axis.", "The remaining notes are on the crystal's structure and ground state.", "The gap in r²SCAN is typically 20 to 30% too narrow, by our tests."], "caution": "Some of these results are doubtful; see the notes after them.", "values": {"host_band_gap_eV": 4.23, "stable_charges": [0, -1], "further_charges_may_be_stable": true, "transition_levels": [{"charges": "0/-1", "above_valence_band_eV": 0.79, "below_conduction_band_eV": 3.44, "kind": "hole localised at the defect"}], "formation_energy_with_fermi_level_at_valence_band_top_eV": {"0": 2.53, "-1": 3.33}, "formation_energy_with_fermi_level_in_mid_gap_eV": 1.21, "growth_for_these_energies": {"chemical_potentials_from_elements_at_0_K_eV": {"Mg": -1.59, "Al": -2.59}, "in_equilibrium_with": ["the phases into which the crystal would decompose, in its place", "elemental Ge", "elemental Zn", "solid AlN from the Materials Project", "solid ZnGeN₂ from the Materials Project", "solid MgGeN₂ from the Materials Project"]}, "unpaired_electrons": {"0": 1, "-1": 0}}, "structure": {"cell": {"a": 4.462, "c": 8.725}, "sites": [["Zn", "2a", 0, 0, 0], ["Al", "4d", 0, 0.5, 0.25], ["Ge", "2b", 0, 0, 0.5], ["N", "8i", 0.2334, 0.2334, 0.3693]], "relaxed_in": "r²SCAN", "starting_structure": "a calculated one from the Alexandria database"}, "ground_state": {"method": "r²SCAN", "program": "our DFT code", "energy_above_hull_meV_per_atom": 9, "magnetic_order": "none"}, "notes_on_the_results": {"notes": ["Aligned by the mean electrostatic potential, HSE06's valence-band top lies 0.66 eV below r²SCAN's, and its conduction-band bottom 0.15 eV above r²SCAN's, whose gap is 3.41 eV with the supercell's settings. Unless it is said below, a deep level stays put while those edges move, so its depth changes by that edge's shift.", "At the level (0/−1) the hole is localised on a single N (one with 1 Al, 1 Ge, 1 Mg and 1 Zn neighbours). Its energy is taken from the orbital that it empties, in the distorted cell with that orbital filled, since r²SCAN would spread it out, and moves with the valence-band top from r²SCAN to HSE06. In our tests holes that spread this far over their neighbours came out 0.2 to 0.3 eV too deep in a cell of the usual size. It isn't known whether the defect can turn positive, since no starting structure put a second hole into the first one's distortion.", "At a charge of −1, it has 4 N at 2.02 Å, where Al had 4 N at 1.89 Å. At a charge of 0 the defect has the localised hole. 41% of its orbital is on one N, with 14% on another N and 13% on one Zn nearby. The first N's bond to Ge, of 1.83 Å, lengthens by 0.04 Å, its bond to Al, of 1.84 Å, lengthens by 0.05 Å, its bond to Zn, of 1.98 Å, lengthens by 0.01 Å, and its bond to Mg, of 2.03 Å, lengthens by 0.10 Å.", "By these energies the crystal can't form from N₂ at 1000 K and 1 bar (−1.03 eV for N), so, of the growths that its competing phases allow, the one that needs the least of that gas is taken, whether or not it is the best. These energies put the crystal 9 meV per atom above its competing phases of other formulas, which is within the functional's error, so it is taken as level with them, which narrows the chemical potentials' range or fixes them.", "The following capture's numbers are only for information, and aren't settled, since the carrier is loosely trapped, and in GaN such a one's emission came out 0.8 eV too low. At a charge of 0 the defect can capture an electron from the conduction-band bottom, which frees 3.44 eV. The atoms then move, by 1.0 amu^½ Å in mass-weighted distance, and give 0.44 eV to phonons, so the emission peaks at 3.00 eV. Of that relaxation, 0.17 eV is the correction for the cell's size, mostly for the ions' polarisation beyond it. The motion and its forces are only those within the cell. By the forces that set off that motion, the phonons' mean energy is 71 meV, and so the Huang–Rhys factor is 6.2. That makes the band 0.42 eV wide at half its height in the cold, and 0.44 eV at 300 K. The two states' parabolas cross 5.1 eV up, which is the classical barrier to capture without light. Any error in HSE06's gap passes into these energies.", "Whether the perfect crystal traps a hole as deeply isn't known.", "With the Fermi level at the valence-band top, the formation energy is 4.26 eV at a charge of +1. By these runs that charge is never stable, and in a larger cell the defect may not keep it.", "With the Fermi level less than 0.90 eV below the conduction-band bottom its energy is below zero, so it would form until it had pushed the Fermi level back.", "Only the nearest neighbours are listed, so longer bonds may be left out. HSE06 often makes so wide a gap too narrow, by a few tenths of an eV or, in the widest, by over 2 eV, so levels may lie further from one edge or both than is given, and one just inside the true gap may be missed. The edges' error also passes into the formation energies of charged states, and of those with a shallow or localised carrier."]}, "run_times": {"this_property": ["Our DFT code, r²SCAN single point (8 atoms, 5×5×5 k-mesh): 6 s on 4 vCPUs (Intel Xeon Platinum 8259CL).", "Our DFT code, HSE06 single point (8 atoms, 75 k-points): 10 s on 16 vCPUs (AMD EPYC).", "Our DFT code, r²SCAN single point with band energies (8 atoms, 245 k-points, bands at 4 k-points): 5 s on 4 vCPUs (Intel Xeon 6975P-C).", "Our DFT code, r²SCAN DFPT Γ-point phonons, permittivity and Born charges with their ground state (8 atoms, 5×5×5 k-mesh, further k-points of its own for the field's response): 36 s on 4 vCPUs (Intel Xeon Platinum 8375C).", "pydefect, finite-size charge corrections, 12 runs: 2 to 4 s each on 4 vCPUs (AMD EPYC), summing to 30 s.", "Its runs, timed or not, include those on the perfect crystal, and any on an element, but not those behind its hull of competing phases."]}}